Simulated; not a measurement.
{"material": "amorphous Y₀.₇Nb₀.₃O₁.₈ on In₂AsP", "family": "amorphous insulators on silicon, germanium and other cubic channels", "design": {"channel": "In2AsP", "host": "Y", "guest": "Nb", "share": 0.3, "nitrogen": 0}, "what": "one cell of amorphous Y₀.₇Nb₀.₃O₁.₈", "formula": "Nb11Y25O65", "method": "Quenched from the melt with the learned potential PET-MAD, which also gave the vibrations, and relaxed with its cell in r²SCAN (our DFT code). The gap with vibrations is from one snapshot, so its difference from the gap at rest is noisy. A gap is at Γ. It passes over one filled level for every 20 anions, and up to as many empty ones that are spread over fewer than ten atoms. The optical permittivity is from r²SCAN in VASP.", "check_against_measurements": {"summary": "This method failed its check, against internal photoemission from one group on 12 channels and photoemission from seven groups on silicon. Between channels, a change in the insulator's conduction edge over the channel's valence edge was 0.68 eV off (root mean square), where 0.5 was allowed and predicting no change gives 0.70. A change of insulator was 0.69 eV off for electrons, against 0.64, and 0.87 for holes, against 0.92. Without silica, both were about twice as far off as predicting no change. Against internal photoemission, the conduction edges of insulators other than silica lay 0.5 eV too low on silicon, on average, and 0.5 eV too high on germanium. Barriers for holes were 0.7 eV too high on average, and Al₂O₃'s and HfO₂'s on silicon 0.9 to 2.3 eV too high. Nine of the alloy channels weren't compared, SiGe among them. The channel's gap, which the barrier for electrons subtracts, is unchecked, as are the density, the permittivity and the bonds.", "properties": {}}, "caveats": ["By our own rule, a cell is partly crystallised if its cations' strongest Bragg peak is over half a perfect crystal's. Glassy ones have 0.15 to 0.4 of it, and some lie between.", "The hybrid's gaps of these glasses can miss those of real films by about 2 eV either way. Silica's is 9.9 eV against a measured 8.9 (Afanas'ev and Stesmans, 2000)."], "quench_ps": 14.1, "partly_crystallised": false, "density_g_cm3": 4.838, "optical_permittivity_zz": 3.863, "gap_ev": {"r2scan": 3.943, "hse06": 4.999, "dielectric_dependent_pbe0": 5.85, "dielectric_dependent_pbe0_with_vibrations": 5.654}, "cations": {"Nb": {"anions_around": 5.636, "median_bond_angstrom": 1.966}, "Y": {"anions_around": 6.56, "median_bond_angstrom": 2.298}}, "largest_force_left_ev_angstrom": 0.04, "structure_from_learned_potential": {"lattice_angstrom": [[11.428, 0.0, 0.0], [0.0, 11.428, 0.0], [0.0, 0.0, 11.428]], "sites_fractional": [["O", 0.2557, 0.1354, 0.3134], ["Nb", 0.8748, 0.7955, 0.4648], ["Y", 0.6054, 0.818, 0.1489], ["Y", 0.6525, 0.5509, 0.8849], ["O", 0.8927, 0.8657, 0.3189], ["O", 0.5173, 0.1694, 0.0398], ["O", 0.0072, 0.8419, 0.0327], ["Nb", 0.5311, 0.1234, 0.5349], ["Nb", 0.2747, 0.5188, 0.5431], ["Y", 0.1728, 0.8631, 0.8823], ["O", 0.1813, 0.5515, 0.2341], ["O", 0.8357, 0.3725, 0.7318], ["Y", 0.3802, 0.9066, 0.6274], ["Y", 0.9385, 0.4736, 0.8661], ["O", 0.6672, 0.7346, 0.9789], ["O", 0.0796, 0.1491, 0.4741], ["O", 0.7306, 0.9706, 0.1435], ["O", 0.7763, 0.4593, 0.0065], ["Y", 0.0841, 0.6997, 0.6394], ["O", 0.9944, 0.859, 0.5613], ["Y", 0.4702, 0.1772, 0.2594], ["Nb", 0.5473, 0.8094, 0.8648], ["O", 0.2621, 0.6113, 0.6798], ["O", 0.2176, 0.8128, 0.2286], ["O", 0.1656, 0.2107, 0.6687], ["Y", 0.8065, 0.531, 0.6044], ["O", 0.2168, 0.6887, 0.9657], ["Y", 0.0961, 0.6855, 0.1174], ["O", 0.3066, 0.2007, 0.0273], ["Y", 0.527, 0.4092, 0.5514], ["O", 0.0128, 0.2726, 0.864], ["O", 0.4365, 0.7663, 0.4943], ["Y", 0.7497, 0.0032, 0.6869], ["O", 0.1982, 0.8824, 0.6803], ["O", 0.4345, 0.7009, 0.2626], ["O", 0.2921, 0.921, 0.3969], ["O", 0.6701, 0.4674, 0.4427], ["Y", 0.3601, 0.5193, 0.223], ["O", 0.5349, 0.0447, 0.389], ["O", 0.94, 0.6072, 0.0158], ["O", 0.5624, 0.3673, 0.9243], ["O", 0.097, 0.0374, 0.1998], ["Y", 0.7669, 0.3091, 0.3741], ["O", 0.6647, 0.1988, 0.2434], ["O", 0.0312, 0.5017, 0.7013], ["O", 0.087, 0.0472, 0.8432], ["Nb", 0.93, 0.1149, 0.8682], ["O", 0.5484, 0.2481, 0.652], ["O", 0.2078, 0.6725, 0.4592], ["Nb", 0.3208, 0.7603, 0.3767], ["O", 0.3444, 0.3944, 0.6178], ["O", 0.8146, 0.6098, 0.7953], ["Y", 0.6701, 0.2984, 0.7787], ["O", 0.9166, 0.1272, 0.6863], ["O", 0.5588, 0.001, 0.6429], ["O", 0.074, 0.3152, 0.2757], ["O", 0.688, 0.6273, 0.2006], ["O", 0.3964, 0.8451, 0.8085], ["O", 0.7493, 0.1479, 0.8624], ["Y", 0.2662, 0.2329, 0.5039], ["O", 0.6442, 0.8322, 0.327], ["O", 0.4553, 0.2622, 0.4368], ["O", 0.7845, 0.9276, 0.5194], ["O", 0.9437, 0.6319, 0.2361], ["O", 0.4065, 0.5093, 0.0367], ["Y", 0.0199, 0.4951, 0.3521], ["Y", 0.2039, 0.214, 0.853], ["Y", 0.9286, 0.959, 0.1508], ["Y", 0.0771, 0.0242, 0.6341], ["O", 0.8717, 0.9556, 0.8349], ["Nb", 0.0589, 0.1644, 0.3121], ["Y", 0.6001, 0.665, 0.3946], ["O", 0.1585, 0.4201, 0.4846], ["Nb", 0.422, 0.3402, 0.0092], ["O", 0.4047, 0.5308, 0.4338], ["Nb", 0.3935, 0.051, 0.9933], ["O", 0.4207, 0.3447, 0.1806], ["O", 0.3492, 0.0718, 0.8425], ["Nb", 0.8246, 0.5508, 0.145], ["O", 0.4966, 0.6498, 0.8456], ["O", 0.0338, 0.7538, 0.8067], ["Y", 0.3222, 0.5742, 0.8676], ["O", 0.3088, 0.377, 0.8861], ["O", 0.7016, 0.16, 0.4994], ["O", 0.4138, 0.0033, 0.186], ["O", 0.6284, 0.4791, 0.6988], ["O", 0.9056, 0.3879, 0.4848], ["O", 0.6682, 0.8401, 0.7667], ["Y", 0.7222, 0.0106, 0.3529], ["O", 0.3618, 0.086, 0.5667], ["O", 0.2582, 0.9629, 0.0422], ["O", 0.8978, 0.1294, 0.3018], ["Y", 0.8718, 0.7704, 0.8938], ["Y", 0.7098, 0.1441, 0.065], ["Nb", 0.2567, 0.9786, 0.2303], ["O", 0.7421, 0.6972, 0.514], ["O", 0.904, 0.1157, 0.033], ["O", 0.5226, 0.9254, 0.9912], ["O", 0.8551, 0.4222, 0.2401], ["O", 0.9569, 0.641, 0.4966], ["Y", 0.9979, 0.3148, 0.6362]]}, "structure_after_r2scan": {"lattice_angstrom": [[11.442, -0.27, 0.375], [-0.27, 11.529, -0.099], [0.375, -0.099, 11.167]], "sites_fractional": [["O", 0.2555, 0.1403, 0.3144], ["Nb", 0.8865, 0.7894, 0.4548], ["Y", 0.5996, 0.7995, 0.1533], ["Y", 0.6485, 0.5707, 0.8819], ["O", 0.9323, 0.8187, 0.2941], ["O", 0.5144, 0.182, 0.037], ["O", 0.0076, 0.848, 0.0241], ["Nb", 0.5333, 0.1348, 0.5483], ["Nb", 0.2702, 0.5139, 0.5707], ["Y", 0.1685, 0.8539, 0.8932], ["O", 0.17, 0.5631, 0.2315], ["O", 0.8549, 0.3933, 0.7242], ["Y", 0.3821, 0.9203, 0.6426], ["Y", 0.939, 0.5136, 0.8569], ["O", 0.6736, 0.7544, 0.9671], ["O", 0.0751, 0.1651, 0.4741], ["O", 0.7346, 0.9452, 0.1482], ["O", 0.7749, 0.463, 0.9686], ["Y", 0.0977, 0.7136, 0.6283], ["O", 0.0047, 0.861, 0.5516], ["Y", 0.4753, 0.1774, 0.2626], ["Nb", 0.5454, 0.823, 0.8648], ["O", 0.2747, 0.6241, 0.6982], ["O", 0.2181, 0.8158, 0.2321], ["O", 0.1644, 0.2107, 0.665], ["Y", 0.8035, 0.5278, 0.5857], ["O", 0.1978, 0.6908, 0.9837], ["Y", 0.0725, 0.6913, 0.1432], ["O", 0.3019, 0.1979, 0.0287], ["Y", 0.5257, 0.4141, 0.5707], ["O", 0.0091, 0.2695, 0.8544], ["O", 0.4298, 0.788, 0.4989], ["Y", 0.7516, 0.0077, 0.673], ["O", 0.1948, 0.8817, 0.6874], ["O", 0.4303, 0.6997, 0.2669], ["O", 0.2794, 0.93, 0.4037], ["O", 0.6771, 0.4563, 0.4481], ["Y", 0.338, 0.5071, 0.2635], ["O", 0.5255, 0.0451, 0.4019], ["O", 0.9236, 0.6183, 0.0269], ["O", 0.5447, 0.3907, 0.9263], ["O", 0.1021, 0.0385, 0.1962], ["Y", 0.769, 0.298, 0.3654], ["O", 0.666, 0.1672, 0.2381], ["O", 0.0993, 0.4885, 0.6164], ["O", 0.0829, 0.0477, 0.8422], ["Nb", 0.9298, 0.1172, 0.864], ["O", 0.5693, 0.2584, 0.6669], ["O", 0.2179, 0.6621, 0.4589], ["Nb", 0.3227, 0.7724, 0.3818], ["O", 0.3343, 0.3883, 0.6359], ["O", 0.8183, 0.6254, 0.7826], ["Y", 0.6852, 0.3163, 0.8028], ["O", 0.9225, 0.122, 0.6772], ["O", 0.5575, 0.0156, 0.6581], ["O", 0.0567, 0.3164, 0.2621], ["O", 0.6755, 0.6182, 0.1949], ["O", 0.3912, 0.8579, 0.8288], ["O", 0.7521, 0.1517, 0.8557], ["Y", 0.2743, 0.2368, 0.498], ["O", 0.6362, 0.8236, 0.3316], ["O", 0.4716, 0.2664, 0.4468], ["O", 0.7988, 0.9231, 0.5004], ["O", 0.9254, 0.5703, 0.2497], ["O", 0.384, 0.5096, 0.0647], ["Y", 0.0493, 0.4929, 0.3761], ["Y", 0.2057, 0.2176, 0.8499], ["Y", 0.9293, 0.9619, 0.1542], ["Y", 0.0865, 0.0244, 0.6302], ["O", 0.8633, 0.952, 0.8197], ["Nb", 0.0615, 0.1697, 0.3081], ["Y", 0.5936, 0.6558, 0.4006], ["O", 0.2256, 0.4152, 0.4229], ["Nb", 0.4093, 0.349, 0.0231], ["O", 0.4249, 0.5429, 0.4667], ["Nb", 0.3949, 0.0602, 0.9823], ["O", 0.4135, 0.3421, 0.1968], ["O", 0.3553, 0.0862, 0.8306], ["Nb", 0.808, 0.5301, 0.1421], ["O", 0.4868, 0.6641, 0.8758], ["O", 0.0346, 0.712, 0.81], ["Y", 0.3138, 0.5784, 0.896], ["O", 0.2932, 0.3832, 0.9037], ["O", 0.707, 0.1491, 0.5], ["O", 0.414, 0.0067, 0.1839], ["O", 0.6364, 0.4883, 0.7058], ["O", 0.9078, 0.379, 0.4747], ["O", 0.6484, 0.8352, 0.7382], ["Y", 0.7055, 0.0045, 0.3522], ["O", 0.3624, 0.0953, 0.58], ["O", 0.2635, 0.9624, 0.0383], ["O", 0.9033, 0.1122, 0.3042], ["Y", 0.8717, 0.7812, 0.8952], ["Y", 0.6908, 0.1006, 0.051], ["Nb", 0.2547, 0.9794, 0.2318], ["O", 0.748, 0.6918, 0.4994], ["O", 0.8909, 0.104, 0.0298], ["O", 0.5455, 0.956, 0.9815], ["O", 0.7887, 0.3818, 0.1929], ["O", 0.9628, 0.6423, 0.5006], ["Y", 0.9959, 0.3003, 0.6274]]}, "run_times": ["r²SCAN and HSE06 on the channel's crystal in our DFT code (8 atoms): 118 s on 16 vCPUs (AMD EPYC).", "melt, quench and vibrations of the glass with PET-MAD, 6 runs (101 atoms): 1,978 to 2,831 s each on 4 vCPUs (AMD EPYC).", "r²SCAN relaxation of the glass in our DFT code, 6 runs (101 atoms): 98 to 548 s each on 16 vCPUs (AMD EPYC, Intel Xeon).", "levels of the glass in our DFT code, once with HSE06 and twice with dielectric-dependent PBE0, 6 runs (101 atoms): 215 to 420 s each on 16 vCPUs (AMD EPYC, Intel Xeon).", "melt and quench of the insulator on the channel with PET-MAD, 10 runs (240 atoms): 745 to 1,573 s each on 16 vCPUs (AMD EPYC, Intel Xeon).", "r²SCAN relaxation of the stack in our DFT code, 10 runs (240 atoms): 264 to 1,631 s each on 16 vCPUs (AMD EPYC, Intel Xeon)."]}